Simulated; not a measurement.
{"formula": "NbO2", "space_group": "I4_1/a", "property": "surface energy and band edges", "of": {"face": "(1 1 0)", "termination": "O, with O at 0.16 Å and Nb at 1.40 Å beneath it as cut"}, "method": {"name": "r²SCAN on a slab, with HSE06 for the band edges that are marked so", "program": "dft", "known_error": "In our tests on ten faces, ionisation energies were on average 0.4 eV off in HSE06 and 0.8 in r²SCAN, and up to 1.1 and 1.7 too low (MgO), and seven faces' affinities 0.3 and 0.4 eV off on average, and up to 0.9 and 1.2; the surface energy is untested."}, "notes": ["The band edges given are the crystal's own.", "The surface stress is rough: in our test on one face of a metal, it went from 0.8 to 1.9 N/m with the mesh and the thickness.", "The cut breaks 9.7 Nb–O (1.92 to 2.04 Å) bonds per nm², for the two new faces together.", "The slab is bare and stoichiometric. A learned potential (PET-OMat) chose its cut and starting positions, from which r²SCAN relaxed it, with its middle held. A reconstruction may have been missed.", "The remaining notes are on the crystal's structure and ground state.", "A crystal with this formula and space group has been made, but this one began from another, predicted structure, and needn't have the same arrangement of atoms."], "caution": "Some of these results are doubtful; see the notes after them.", "values": {"surface_energy_J_per_m2": 1.11, "ionisation_energy_eV": 4.44, "electron_affinity_eV": 3.93, "ionisation_energy_hse06_eV": 4.97, "electron_affinity_hse06_eV": 3.69, "work_function_eV": 3.81, "gap_at_face_eV": 0.0, "tensile_surface_stress_averaged_over_directions_N_per_m": 0.3, "outer_atoms_move_out_from_slab_middle_A": {"O": -0.18}}, "structure": {"origin_choice": 2, "cell": {"a": 9.688, "c": 5.991}, "sites": [["Nb", "16f", 0.0115, 0.0078, 0.2767], ["O", "16f", 0.1027, 0.4012, 0.0078], ["O", "16f", 0.1094, 0.3851, 0.4868]], "relaxed_in": "r²SCAN", "starting_structure": "a calculated one from the Open Quantum Materials Database", "slab": {"atoms": 72, "thickness_A": 20.6, "surface_cell": {"a": 5.99, "b": 7.48, "gamma": 66.4}}}, "ground_state": {"method": "r²SCAN", "program": "dft", "energy_above_hull_meV_per_atom": 0, "magnetic_order": "none"}, "notes_on_the_results": {"notes": ["The face has states of its own at the Fermi level. Moments or a larger reconstruction could open a gap and lower the energy.", "In the slab's middle the Fermi level lies 0.1 eV above the crystal's gap. In a thick crystal, charge would pass between the face and the inside and bend the bands, so the ionisation energy and the affinity may be too high by about as much.", "HSE06 was run on a mesh that is coarse for a slab with no gap, so its band edges are less sure.", "The surface stress isn't converged with thickness: a thinner slab gives 1.2 N/m.", "The remaining notes are on the crystal's structure and ground state.", "At its size, the gap in r²SCAN is typically 20 to 40% too narrow, by our tests, and can be under half the real one."]}, "run_times": {"this_property": ["The learned potential PET-OMat, first guess at the structure, which DFT may not use (24 atoms): 11 s on 4 vCPUs (AMD EPYC).", "The learned potential PET-OMat, screening and relaxations of candidate slabs, 3 runs (at most 128 atoms): from 74 s (1 face) to 10 min (12 faces) on 16 vCPUs (AMD EPYC), summing to 13 min.", "r²SCAN relaxation in a fixed cell, 9 runs (cell with vacuum): from 24 s (48 atoms, 16 k-points, 8 steps) to 3.2 min (72 atoms, 49 k-points, 9 steps) on 16 vCPUs (AMD EPYC), summing to 13 min.", "r²SCAN single point, 13 runs: from 18 s (72 atoms, 6 k-points, cell with vacuum) to 3.6 min (96 atoms, 64 k-points, cell with vacuum) on 16 vCPUs (AMD EPYC), summing to 15 min.", "r²SCAN single point, 2 runs (24 atoms): 28 s (105 k-points) and 33 s (112 k-points) on 4 vCPUs (AMD EPYC).", "HSE06 single point with band energies (24 atoms, 81 k-points, bands at 2 k-points): 45 s on 16 vCPUs (AMD EPYC).", "r²SCAN single point with band energies (24 atoms, 81 k-points, bands at 1 k-point): 14 s on 4 vCPUs (AMD EPYC).", "r²SCAN single point with band energies (120 atoms, 15 k-points, bands at 18 k-points, cell with vacuum): 2.3 min on 16 vCPUs (AMD EPYC).", "HSE06 single point, 3 runs (cell with vacuum): from 2.4 min (48 atoms, 16 k-points) to 3.6 min (72 atoms, 9 k-points) on 16 vCPUs (AMD EPYC), summing to 8.8 min.", "Together these used 14 vCPU-hours.", "These runs were for 4 cuts of its faces together."]}}